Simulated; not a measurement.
{"formula": "Ho3CuSnS7", "space_group": "P6_3", "property": "band gap under pressure", "method": {"name": "r²SCAN, from cells of slightly less and more volume with the shape and atoms relaxed, at 0 K", "program": "our DFT code", "known_error": "In our tests of r²SCAN on nine mostly stiff crystals without moments, the gap's dE/d ln V was on average 1.0 eV from the measured one and its dE/dP 7 meV per GPa, though a soft crystal's error per GPa can be many times that; none of those tests used our PAW files with 4f in the core."}, "notes": ["With 4f held in the core, the band edges are those of the other electrons, and the real crystal may have a 4f level between them.", "The slopes leave out spin–orbit coupling, which can change them.", "The remaining notes are on the crystal's structure and ground state.", "Ho is calculated as trivalent, with its 4f electrons held in the core, so their moment and levels are left out. Its PAW file is pslibrary's, regenerated with an added f projector that was set by agreement with VASP.", "r²SCAN puts Cu's and Ag's filled d levels too high, so such a compound's gap is typically 0.6 to 1.1 eV too narrow, and can close.", "The ground state's values with spin–orbit coupling are our DFT code's without it, plus the changes that VASP finds in r²SCAN, since our DFT code can't add it with our PAW files that hold 4f electrons in the core."], "structure": {"cell": {"a": 9.67, "c": 6.24}, "sites": [["Ho", "6c", 0.1542, 0.3603, 0], ["Cu", "2a", 0, 0, 0.1189], ["Sn", "2b", "1/3", "2/3", 0.4354], ["S", "2b", "1/3", "2/3", 0.8172], ["S", "6c", 0.082, 0.5599, 0.2533], ["S", "6c", 0.1178, 0.2621, 0.5842]], "relaxed_in": "r²SCAN", "starting_structure": "a calculated one from the Materials Project"}, "values": {"gap_slope_with_pressure_meV_per_GPa": 26.3, "gap_slope_with_log_volume_eV": -1.74, "least_direct_gap_slope_with_log_volume_eV": -1.74, "hydrostatic_bulk_modulus_GPa": 66.1}, "ground_state": {"method": "r²SCAN", "program": "our DFT code", "energy_above_hull_meV_per_atom": 21, "band_gap_eV": 1.81, "band_gap_with_spin_orbit_eV": 1.8, "magnetic_order_without_4f_moments": "none"}, "notes_on_the_results": {"notes": ["With 2% less and more volume (steps of 0.02 in ln V), and the shape and atoms relaxed, the pressure changes by +1.37 and −1.27 GPa, which is a bulk modulus of 66.1 GPa. Each 1% of volume changes a by 0.27% and c by 0.47%.", "The r²SCAN gap changes by +35 meV when squeezed and by −35 meV when stretched, so dE/d ln V is −1.74 eV and dE/dP is 26.3 meV per GPa.", "The gap stays direct, so the least direct gap has nearly the same slope."]}, "run_times": {"this_property": ["Our DFT code, r²SCAN relaxation in a fixed cell, 7 runs (24 atoms, 96 k-points): from 21 s (1 step) to 61 s (5 steps) on 16 vCPUs (AMD EPYC), summing to 3.7 min.", "Our DFT code, r²SCAN single point with band energies, 3 runs (24 atoms, 36 k-points, bands at 33 k-points): 17 to 19 s each on 16 vCPUs (AMD EPYC), summing to 54 s.", "Together these used 74 vCPU-minutes."]}}